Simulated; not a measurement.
{"formula": "CsK2CdCl5", "space_group": "Immm", "property": "band gap", "method": {"name": "HSE06, without phonons or spin–orbit coupling, but for the values that name the coupling", "program": "dft"}, "notes": ["Coordinates of k are in the reciprocal axes of the conventional cell."], "values": {"band_gap_eV": 5.1, "gap_type": "indirect, but nearly direct", "valence_top_at": "zone-boundary point k = (0, 0, 1)", "conduction_bottom_at": "Γ", "least_direct_gap_eV": 5.12, "least_direct_gap_at": "Γ", "band_gap_with_spin_orbit_eV": 5.1}, "structure": {"cell": {"a": 5.079, "b": 7.429, "c": 14.717}, "sites": [["Cs", "2a", 0, 0, 0], ["K", "4j", 0.5, 0, 0.2932], ["Cd", "2c", 0.5, 0.5, 0], ["Cl", "2d", 0.5, 0, 0.5], ["Cl", "8l", 0, 0.2429, 0.3694]], "relaxed_in": "r²SCAN+rVV10", "starting_structure": "a calculated one from the Alexandria database"}, "ground_state": {"method": "r²SCAN+rVV10", "program": "dft", "energy_above_hull_meV_per_atom": 19, "band_gap_eV": 4.31, "magnetic_order": "none"}, "notes_on_the_results": {"notes": ["Spin–orbit coupling doesn't change the gap in r²SCAN on this structure, and so is taken not to change HSE06's."], "on_the_method": {"known_error": "In our tests on ten ionic halides to which it gave 4 to 6 eV, HSE06 was 1.1 to 2.6 eV narrower than the measured band gap."}}, "run_times": {"this_property": ["HSE06 single point with band energies (9 atoms, 32 k-points, bands at 3 k-points): 17 s on 16 vCPUs (Intel Xeon).", "r²SCAN single point, 2 runs (9 atoms): 8 s (45 k-points) and 14 s (135 k-points) on 4 vCPUs (Intel Xeon).", "r²SCAN single point with band energies, 2 runs (9 atoms, 45 k-points): 19 s (bands at 43 k-points) and 20 s (bands at 11 k-points) on 4 vCPUs (Intel Xeon).", "r²SCAN+SOC single point with band energies (9 atoms, 45 k-points, with a search for the band edges over many further k-points): 7 s on 16 vCPUs (AMD EPYC).", "Together these used 10 vCPU-minutes.", "Of these, the runs added for a study of the band edges with spin–orbit coupling (methods run: r²SCAN, r²SCAN+SOC) used 5.9 vCPU-minutes.", "A calculation may also rest on runs that weren't added for it."]}}